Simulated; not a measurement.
{"formula": "AgAl5Te8", "space_group": "C2", "property": "refractive index and optical absorption", "method": {"name": "r²SCAN+rVV10 by independent particles, moved to HSE06's gap, without excitons, local fields, phonons or spin–orbit coupling", "program": "dft", "known_error": "In our tests on 54 crystals with direct gaps over 1.2 eV, it missed the refractive index measured below the gap by 3% on average, while Abbe numbers were about a quarter too high, and absorption near the edge was often only half the measured."}, "notes": ["If p, d or f levels of Te form a band edge, spin–orbit coupling mixes them, which can brighten a weak or forbidden transition, though not one that parity forbids, and can shrink the spread between polarisations.", "The onsets share the error of HSE06's gap. In our tests on 80 compounds of Cu or Ag, HSE06 missed the measured gap by 0.35 eV on average, and was usually too narrow.", "The remaining notes are on the crystal's structure and ground state.", "r²SCAN+rVV10 puts Cu's and Ag's filled d levels too high, so such a compound's gap is typically 0.6 to 1.1 eV too narrow, and can close.", "With spin–orbit coupling a gap in r²SCAN+rVV10 is usually too narrow, so it needn't be nearer the real one than the gap without."], "caution": "Some of these results are doubtful; see the notes after them.", "structure": {"cell": {"a": 8.554, "b": 11.873, "c": 8.578, "beta": 90.35}, "sites": [["Ag", "2a", 0, 0, 0], ["Al", "2a", 0, 0.4823, 0], ["Al", "2b", 0, 0.0104, 0.5], ["Al", "2b", 0, 0.4946, 0.5], ["Al", "4c", 0.2367, 0.2461, 0.2493], ["Te", "4c", 0.0042, 0.6255, 0.2477], ["Te", "4c", 0.023, 0.1363, 0.7425], ["Te", "4c", 0.2436, 0.8679, 0.4879], ["Te", "4c", 0.2468, 0.3571, 0.989]], "relaxed_in": "r²SCAN+rVV10", "starting_structure": "a guess, made by putting other elements into another crystal's structure, and relaxing or resizing it with learned potentials"}, "values": {"refractive_index_at_long_wavelengths": 2.74, "electronic_permittivity": 7.5, "refractive_index_at_589_nm": 3.06, "refractive_index_at_589_nm_by_polarisation": {"at 7° from c": 3.02, "nearly perpendicular to the bc plane": 3.04, "along b": 3.11}, "birefringence_at_long_wavelengths": 0.023, "birefringence_at_589_nm": 0.093, "abbe_number": null, "onset_of_direct_absorption_at_1_per_μm_eV": 2.2, "onset_above_band_gap_eV": 0.65, "onset_of_direct_absorption_at_10_per_μm_eV": 2.92, "direct_absorption_at_589_nm_per_μm": 0.61, "efficiency_of_an_ideal_solar_cell_0.5_μm_thick_by_direct_absorption_percent": 14.1}, "ground_state": {"method": "r²SCAN+rVV10", "program": "dft", "energy_above_hull_meV_per_atom": 1, "magnetic_order": "none"}, "notes_on_the_results": {"notes": ["Every transition is moved up by 0.35 eV, which makes the least direct gap 1.54 eV, as in HSE06. That is also its band gap.", "The transition across r²SCAN+rVV10's least direct gap, at Γ, is weak: its Kane energy 2|p|²/m is 0.06 eV, as a mean over polarisations. The first transition at that point whose mean Kane energy is 1 eV or more lies 1.06 eV higher.", "Direct absorption that is under 1 per μm, but can still matter in a thick piece, begins at the least direct gap of 1.54 eV.", "Some polarisation reaches 1 per μm at 2.15 eV, and at 2.40 eV all of them do, a spread of 0.25 eV. The first polarisation lies along b and the last at 23° from c, 90° apart.", "Up to 9 eV, the mean ε₂, smoothed by 0.1 eV, has a peak of 15 at 5.0 eV.", "Light of 589 nm lies above the direct gap, so the index there is the real part of a complex one, which we haven't tested and which can change fast with the wavelength. The mean index rises by 0.2787 from 656 to 486 nm, for an Abbe number of 7.4, which doesn't count, since the crystal absorbs at or near those wavelengths.", "Sunlight (AM1.5G) offers 27.5 mA/cm² above the band gap of 1.54 eV, of which a film 500 nm thick on a mirror, with no reflection at its front, absorbs 12.5. With only the radiative loss of a perfect absorber with that gap, a film's efficiency would be 14.1%.", "Spin–orbit coupling, which is left out, narrows the least direct gap by 0.17 eV, and may move the onsets by as much. The absorption at 589 nm could then be much stronger."]}, "run_times": {"this_property": ["HSE06 single point with band energies (14 atoms, 45 k-points, bands at 6 k-points): 40 s on 32 vCPUs (AMD EPYC).", "r²SCAN+rVV10 single point with independent-particle optics (14 atoms, 45 k-points, 157 bands, k·p interpolation between the k-points): 2.3 min on 4 vCPUs (AMD EPYC).", "r²SCAN+rVV10 single point with independent-particle optics (14 atoms, 45 k-points, 1 k-point for the optics, 23 empty bands): 75 s on 4 vCPUs (AMD EPYC).", "Together these used 36 vCPU-minutes."]}}